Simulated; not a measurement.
{"formula": "Cs2HPO4·2H2O", "space_group": "P2_1/c", "property": "phonon spectrum", "method": {"name": "harmonic phonons by finite displacements in r²SCAN", "program": "The DFT code for the forces and phonopy 4.13 for the interpolation, with our own scripts for the force constants and sums", "known_error": "In our tests of r²SCAN on insulators without moments, the highest optical frequency at Γ, without any longitudinal shift, was typically 1.3% from the measured one (91 crystals) and the entropy at 298 K 1.2% (62), with nine in ten within about 6 and 4%, but one soft polar mode was 30% too low."}, "notes": ["The force constants are from frozen waves at 8 distinct wavevectors, on a superlattice that is at least 15 Å across.", "The LO–TO splitting is from Born charges and ε∞ found by perturbation theory with r²SCAN.", "The optical frequencies at Γ are without the shift of the longitudinal modes.", "The sums over the modes are given whether or not the crystal survives to each temperature, and leave out anharmonicity and thermal expansion.", "An instability between the calculated wavevectors could be missed, as could a weak one to a uniform strain.", "The Debye temperature is that of a Debye spectrum with the same mean frequency, and can lie far from the usual one, which rests on the sound waves.", "The dispersion's lines are in the reciprocal axes of the conventional cell, and run from Γ up to the wave that doubles the primitive cell. A point with * is interpolated, which is least sure for the lowest branches, and can make a real mode imaginary. At ζ = 0 the longitudinal modes have their shift for that direction. Only the lowest and the highest modes are listed, and … stands for the rest.", "Wavevectors q are in the reciprocal axes of the conventional cell.", "The remaining notes are on the crystal's structure and ground state.", "The gap in r²SCAN is typically 20 to 30% too narrow, by our tests."], "values": {"has_imaginary_modes": false, "highest_frequency_cm-1": 3454, "optical_frequencies_at_gamma_cm-1": [21, 28, 39, 40, 40, 43, 46, 47, 48, 51, 52, 54, 56, 57, 58, 60, 61, 64, 65, 68, 68, 69, 70, 86, 91, 92, 94, 95, 97, 98, 100, 105, 105, 106, 112, 114, 115, 119, 122, 126, 127, 127, 128, 130, 132, 151, 151, 153, 155, 156, 169, 178, 185, 192, 206, 207, 210, 216, 217, 218, 222, 226, 231, 236, 236, 241, 251, 258, 266, 368, 368, 374, 379, 400, 411, 427, 436, 514, 519, 520, 528, 530, 530, 534, 536, 538, 539, 563, 566, 688, 688, 692, 692, 716, 716, 719, 719, 739, 740, 742, 746, 786, 789, 792, 795, 810, 811, 814, 818, 822, 826, 826, 827, 846, 851, 856, 857, 952, 952, 983, 984, 987, 987, 992, 1001, 1067, 1070, 1080, 1083, 1084, 1090, 1091, 1100, 1269, 1269, 1275, 1276, 1663, 1663, 1667, 1668, 1673, 1675, 1689, 1689, 2782, 2782, 2845, 2862, 3316, 3316, 3320, 3328, 3344, 3345, 3350, 3350, 3356, 3364, 3364, 3365, 3400, 3400, 3433, 3451], "highest_longitudinal_frequency_at_gamma_cm-1": 3454, "frequencies_at_zone_boundary_cm-1": {"q = (0, 1/2, 0)": [14, 14, 24, 24, 36, 36, 41, 41, 43, 43, 46, 46, 49, 49, 57, 57, 58, 58, 58, 58, 60, 60, 67, 67, 70, 70, 89, 89, 96, 96, 100, 100, 101, 101, 106, 106, 112, 112, 116, 116, 119, 119, 127, 127, 128, 128, 132, 132, 151, 151, 156, 156, 162, 162, 184, 184, 201, 201, 209, 209, 217, 217, 221, 221, 231, 231, 235, 235, 251, 251, 261, 261, 368, 368, 376, 376, 405, 405, 432, 432, 516, 516, 529, 529, 530, 530, 536, 536, 538, 538, 565, 565, 689, 689, 692, 692, 716, 716, 719, 719, 741, 741, 748, 748, 788, 788, 795, 795, 810, 810, 818, 818, 826, 826, 827, 827, 851, 851, 856, 856, 952, 952, 985, 985, 987, 987, 1001, 1001, 1074, 1074, 1085, 1085, 1089, 1089, 1105, 1105, 1269, 1269, 1276, 1276, 1664, 1664, 1667, 1667, 1675, 1675, 1689, 1689, 2782, 2782, 2863, 2863, 3316, 3316, 3327, 3327, 3345, 3345, 3350, 3350, 3363, 3363, 3365, 3365, 3400, 3400, 3452, 3452], "q = (1/2, 0, 0)": [27, 28, 32, 34, 39, 42, 44, 44, 44, 45, 46, 46, 53, 53, 53, 55, 58, 61, 61, 63, 63, 63, 71, 71, 75, 75, 86, 88, 90, 92, 92, 94, 100, 100, 102, 107, 107, 110, 111, 112, 117, 120, 125, 126, 128, 130, 131, 132, 152, 153, 156, 156, 167, 169, 179, 184, 202, 202, 207, 208, 214, 214, 216, 221, 232, 238, 239, 240, 249, 250, 253, 264, 367, 369, 375, 375, 405, 405, 432, 432, 516, 517, 521, 525, 530, 531, 536, 537, 538, 542, 564, 567, 690, 690, 690, 690, 721, 721, 724, 724, 734, 736, 737, 739, 786, 789, 794, 796, 814, 814, 819, 819, 821, 823, 823, 826, 844, 848, 855, 864, 955, 955, 983, 985, 987, 987, 994, 996, 1069, 1071, 1074, 1075, 1099, 1100, 1102, 1102, 1272, 1273, 1273, 1274, 1662, 1662, 1669, 1669, 1679, 1680, 1684, 1684, 2789, 2789, 2848, 2848, 3316, 3317, 3324, 3335, 3338, 3339, 3346, 3356, 3368, 3369, 3382, 3383, 3405, 3413, 3418, 3428], "q = (0, 0, 1/2)": [32, 32, 37, 37, 43, 43, 44, 44, 46, 46, 49, 49, 51, 51, 56, 56, 60, 60, 61, 61, 66, 66, 69, 69, 75, 75, 79, 79, 95, 95, 97, 97, 99, 99, 101, 101, 108, 108, 114, 114, 121, 121, 127, 127, 131, 131, 132, 132, 150, 150, 155, 155, 170, 170, 177, 177, 201, 201, 209, 209, 213, 213, 218, 218, 229, 229, 237, 237, 252, 252, 260, 260, 372, 372, 373, 373, 417, 417, 419, 419, 516, 516, 523, 523, 534, 534, 539, 539, 550, 550, 551, 551, 694, 694, 696, 696, 723, 723, 729, 729, 738, 738, 748, 748, 783, 783, 788, 788, 814, 814, 818, 818, 823, 823, 824, 824, 851, 851, 861, 861, 972, 972, 983, 983, 991, 991, 993, 993, 1070, 1070, 1084, 1084, 1088, 1088, 1093, 1093, 1274, 1274, 1275, 1275, 1662, 1662, 1668, 1668, 1680, 1680, 1683, 1683, 2820, 2820, 2822, 2822, 3318, 3318, 3327, 3327, 3339, 3339, 3349, 3349, 3370, 3370, 3385, 3385, 3410, 3410, 3422, 3422], "q = (0, 1/2, 1/2)": [32, 32, 34, 34, 42, 42, 44, 44, 45, 45, 46, 46, 54, 54, 55, 55, 61, 61, 62, 62, 68, 68, 70, 70, 76, 76, 76, 76, 96, 96, 97, 97, 99, 99, 99, 99, 110, 110, 114, 114, 119, 119, 127, 127, 131, 131, 131, 131, 153, 153, 153, 153, 173, 173, 174, 174, 204, 204, 205, 205, 215, 215, 216, 216, 234, 234, 235, 235, 251, 251, 260, 260, 372, 372, 373, 373, 418, 418, 419, 419, 517, 517, 520, 520, 536, 536, 537, 537, 550, 550, 551, 551, 694, 694, 696, 696, 722, 722, 729, 729, 739, 739, 746, 746, 783, 783, 787, 787, 814, 814, 818, 818, 823, 823, 824, 824, 851, 851, 861, 861, 974, 974, 980, 980, 991, 991, 992, 992, 1071, 1071, 1083, 1083, 1089, 1089, 1092, 1092, 1274, 1274, 1275, 1275, 1662, 1662, 1668, 1668, 1680, 1680, 1683, 1683, 2821, 2821, 2821, 2821, 3319, 3319, 3326, 3326, 3340, 3340, 3349, 3349, 3370, 3370, 3385, 3385, 3410, 3410, 3421, 3421], "q = (1/2, 1/2, 0)": [33, 33, 34, 34, 42, 42, 45, 45, 46, 46, 48, 48, 50, 50, 52, 52, 55, 55, 58, 58, 66, 66, 72, 72, 75, 75, 87, 87, 89, 89, 96, 96, 99, 99, 103, 103, 111, 111, 115, 115, 119, 119, 125, 125, 128, 128, 133, 133, 152, 152, 154, 154, 167, 167, 183, 183, 199, 199, 211, 211, 212, 212, 219, 219, 231, 231, 240, 240, 251, 251, 260, 260, 368, 368, 375, 375, 406, 406, 432, 432, 516, 516, 524, 524, 530, 530, 536, 536, 540, 540, 565, 565, 690, 690, 690, 690, 721, 721, 724, 724, 736, 736, 738, 738, 788, 788, 795, 795, 814, 814, 819, 819, 822, 822, 825, 825, 845, 845, 860, 860, 955, 955, 984, 984, 987, 987, 995, 995, 1071, 1071, 1072, 1072, 1099, 1099, 1104, 1104, 1272, 1272, 1274, 1274, 1662, 1662, 1669, 1669, 1680, 1680, 1684, 1684, 2788, 2788, 2849, 2849, 3316, 3316, 3328, 3328, 3338, 3338, 3352, 3352, 3368, 3368, 3383, 3383, 3408, 3408, 3424, 3424], "q = (1/2, 1/2, 1/2)": [35, 35, 36, 36, 41, 41, 42, 42, 44, 44, 47, 47, 52, 52, 54, 54, 58, 58, 63, 63, 63, 63, 65, 65, 75, 75, 80, 80, 91, 91, 95, 95, 101, 101, 102, 102, 104, 104, 116, 116, 125, 125, 125, 125, 132, 132, 136, 136, 151, 151, 155, 155, 166, 166, 177, 177, 203, 203, 210, 210, 216, 216, 222, 222, 225, 225, 232, 232, 255, 255, 260, 260, 372, 372, 373, 373, 415, 415, 423, 423, 517, 517, 522, 522, 533, 533, 537, 537, 550, 550, 552, 552, 691, 691, 706, 706, 722, 722, 723, 723, 736, 736, 736, 736, 783, 783, 787, 787, 812, 812, 816, 816, 823, 823, 824, 824, 854, 854, 855, 855, 970, 970, 971, 971, 990, 990, 991, 991, 1069, 1069, 1074, 1074, 1088, 1088, 1125, 1125, 1272, 1272, 1273, 1273, 1663, 1663, 1667, 1667, 1672, 1672, 1692, 1692, 2823, 2823, 2833, 2833, 3317, 3317, 3323, 3323, 3346, 3346, 3351, 3351, 3358, 3358, 3367, 3367, 3401, 3401, 3436, 3436], "q = (1/2, 0, 1/2)": [37, 37, 38, 38, 42, 42, 43, 43, 46, 46, 48, 48, 50, 50, 54, 54, 59, 59, 61, 61, 61, 61, 63, 63, 77, 77, 79, 79, 91, 91, 96, 96, 100, 100, 102, 102, 103, 103, 115, 115, 122, 122, 126, 126, 133, 133, 136, 136, 150, 150, 156, 156, 167, 167, 177, 177, 204, 204, 209, 209, 217, 217, 220, 220, 226, 226, 238, 238, 244, 244, 265, 265, 372, 372, 373, 373, 414, 414, 424, 424, 518, 518, 520, 520, 534, 534, 537, 537, 550, 550, 552, 552, 691, 691, 707, 707, 722, 722, 723, 723, 736, 736, 736, 736, 783, 783, 787, 787, 811, 811, 816, 816, 823, 823, 824, 824, 854, 854, 855, 855, 970, 970, 971, 971, 990, 990, 991, 991, 1069, 1069, 1075, 1075, 1088, 1088, 1124, 1124, 1272, 1272, 1273, 1273, 1663, 1663, 1667, 1667, 1672, 1672, 1692, 1692, 2822, 2822, 2836, 2836, 3316, 3316, 3323, 3323, 3346, 3346, 3351, 3351, 3358, 3358, 3367, 3367, 3401, 3401, 3436, 3436]}, "dispersion_cm-1": {"(ζ, 0, 0)": {"ζ = 0": [0, 0, 0, 21, 28, 39, 40, 40, 43, 46, 47, 49, 51, 52, 54, 56, 58, "…", 3394, 3400, 3400, 3433, 3452], "ζ = 1/4*": [17, 18, 29, 38, 40, 41, 42, 44, 45, 46, 47, 49, 52, 52, 52, "…", 3389, 3399, 3406, 3428, 3441], "ζ = 1/2": [27, 28, 32, 34, 39, 42, 44, 44, 44, 45, 46, 46, 53, 53, 53, 55, "…", 3383, 3405, 3413, 3418, 3428]}, "(0, ζ, 0)": {"ζ = 0": [0, 0, 0, 21, 28, 39, 40, 40, 43, 46, 47, 49, 51, 52, 54, 56, 57, "…", 3365, 3400, 3400, 3451, 3454], "ζ = 1/4*": [7, 12, 19, 22, 28, 36, 39, 41, 45, 45, 47, 49, 49, 51, 56, "…", 3365, 3400, 3400, 3451, 3453], "ζ = 1/2": [14, 14, 24, 24, 36, 36, 41, 41, 43, 43, 46, 46, 49, 49, 57, 57, 58, 58, 58, 58, 60, 60, 67, 67, 70, 70, 89, 89, 96, 96, "…", 3350, 3350, 3363, 3363, 3365, 3365, 3400, 3400, 3452, 3452]}, "(0, 0, ζ)": {"ζ = 0": [0, 0, 0, 21, 28, 39, 40, 40, 43, 46, 47, 49, 51, 52, 54, 56, 57, "…", 3388, 3400, 3400, 3433, 3451], "ζ = 1/4*": [23, 23, 32, 34, 35, 36, 41, 43, 45, 47, 47, 50, 51, 51, 52, "…", 3388, 3400, 3403, 3429, 3439], "ζ = 1/2": [32, 32, 37, 37, 43, 43, 44, 44, 46, 46, 49, 49, 51, 51, 56, 56, 60, 60, 61, 61, 66, 66, 69, 69, 75, 75, 79, 79, 95, 95, "…", 3349, 3349, 3370, 3370, 3385, 3385, 3410, 3410, 3422, 3422]}}, "density_of_states": {"bin_width_cm-1": 200, "percent_of_modes": [34, 12, 10, 10, 12, 5, 2, 0, 5, 0, 0, 0, 0, 1, 2, 0, 7, 2]}, "mean_frequency_cm-1": 834, "mean_frequency_by_element_cm-1": {"Cs": 59, "H": 1681, "P": 617, "O": 424}, "debye_temperature_of_the_mean_frequency_K": 1601, "widest_gap_cm-1": 1090, "branch_groups": [{"branches": 48, "range_cm-1": [0, 143], "kinetic_energy_percent": {"Cs": 49, "O": 43}}, {"branches": 24, "range_cm-1": [150, 267], "kinetic_energy_percent": {"O": 87}}, {"branches": 4, "range_cm-1": [367, 380], "kinetic_energy_percent": {"O": 98}}, {"branches": 4, "range_cm-1": [400, 442], "kinetic_energy_percent": {"O": 95}}, {"branches": 12, "range_cm-1": [514, 567], "kinetic_energy_percent": {"O": 76, "P": 21}}, {"branches": 4, "range_cm-1": [687, 707], "kinetic_energy_percent": {"H": 94}}, {"branches": 8, "range_cm-1": [716, 750], "kinetic_energy_percent": {"H": 94}}, {"branches": 4, "range_cm-1": [782, 797], "kinetic_energy_percent": {"H": 89}}, {"branches": 8, "range_cm-1": [810, 828], "kinetic_energy_percent": {"H": 91}}, {"branches": 4, "range_cm-1": [844, 873], "kinetic_energy_percent": {"O": 61, "P": 21, "H": 18}}, {"branches": 8, "range_cm-1": [952, 1001], "kinetic_energy_percent": {"H": 50, "O": 41}}, {"branches": 8, "range_cm-1": [1067, 1130], "kinetic_energy_percent": {"O": 54, "P": 42}}, {"branches": 4, "range_cm-1": [1269, 1276], "kinetic_energy_percent": {"H": 92}}, {"branches": 8, "range_cm-1": [1662, 1692], "kinetic_energy_percent": {"H": 95}}, {"branches": 4, "range_cm-1": [2782, 2863], "kinetic_energy_percent": {"H": 93}}, {"branches": 16, "range_cm-1": [3315, 3454], "kinetic_energy_percent": {"H": 94}}], "zero_point_energy_meV_per_atom": 155.2, "vibrational_free_energy_meV_per_atom": {"50 K": 155, "100 K": 151, "200 K": 139, "298 K": 121, "600 K": 38, "1000 K": -116}, "vibrational_entropy_J_per_K_mol_atoms": {"50 K": 3.6, "100 K": 8.3, "200 K": 15.2, "298 K": 20.3, "600 K": 31.8, "1000 K": 42.0}, "isochoric_heat_capacity_J_per_K_mol_atoms": {"50 K": 5.1, "100 K": 8.3, "200 K": 11.7, "298 K": 14.2, "600 K": 18.6, "1000 K": 21.1}, "isochoric_specific_heat_at_298_K_J_per_g_K": 0.499, "mean_on_site_force_constant_N_per_m": {"Cs": 36, "H": 242, "P": 1005, "O": 402}, "rms_displacement_along_one_axis_at_298_K_Å": {"Cs": 0.161, "H": 0.191, "P": 0.128, "O": 0.167}, "rms_displacement_along_one_axis_at_0_K_Å": {"Cs": 0.05, "H": 0.134, "P": 0.05, "O": 0.076}, "rms_displacement_by_axis_at_298_K_Å": {"Cs": {"a": 0.173, "b": 0.148, "c": 0.174}, "H": {"a": 0.195, "b": 0.185, "c": 0.201}, "P": {"a": 0.133, "b": 0.126, "c": 0.136}, "O": {"a": 0.166, "b": 0.165, "c": 0.182}}}, "structure": {"cell": {"a": 7.55, "b": 14.189, "c": 8.009, "beta": 117.29}, "sites": [["Cs", "4e", 0.241, 0.2318, 0.2452], ["Cs", "4e", 0.2488, 0.5813, 0.7546], ["H", "4e", 0.138, 0.0789, 0.4554], ["H", "4e", 0.1935, 0.0213, 0.8795], ["H", "4e", 0.2728, 0.7352, 0.4812], ["H", "4e", 0.3105, 0.0241, 0.6228], ["H", "4e", 0.3638, 0.0764, 0.049], ["P", "4e", 0.2472, 0.6439, 0.2396], ["O", "4e", 0.0871, 0.5842, 0.2557], ["O", "4e", 0.1557, 0.7143, 0.0769], ["O", "4e", 0.2228, 0.0792, 0.9554], ["O", "4e", 0.2792, 0.0828, 0.5493], ["O", "4e", 0.3596, 0.7041, 0.4314], ["O", "4e", 0.4129, 0.5849, 0.2329]], "relaxed_in": "r²SCAN", "starting_structure": "a measured one from the Crystallography Open Database"}, "ground_state": {"method": "r²SCAN", "program": "dft", "energy_above_hull_meV_per_atom": 0, "magnetic_order": "none"}, "notes_on_the_results": {"notes": ["The zone's boundary is listed only where a wave doubles the cell. The softest mode there has 67% of its kinetic energy on Cs and 24% on O, and moves the atoms mostly along a."]}, "run_times": {"this_property": ["r²SCAN single point, 382 runs: from 18 s (56 atoms, 24 k-points) to 1.7 min (112 atoms, 12 k-points) on 16 vCPUs, summing to 5.1 h.", "r²SCAN DFPT permittivity and Born charges with their ground state (56 atoms, 18 k-points, further k-points of its own for the field's response): 79 s on 16 vCPUs (Intel Xeon).", "phonopy, phonon spectrum and thermal properties from given force constants (56 atoms): 50 s on 4 vCPUs (Intel Xeon).", "phonopy, phonon density of states from given force constants (56 atoms): 6 s on 4 vCPUs (Intel Xeon).", "phonopy, phonon dispersion from given force constants (56 atoms): 4 s on 4 vCPUs (Intel Xeon).", "Together these used 83 vCPU-hours."]}}